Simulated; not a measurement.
{"formula": "Ca6Au5Ge", "space_group": "Cmmm", "property": "vacancy", "of": {"defect": "Ca vacancy", "site": ["Ca", "8n", 0, 0.3348, 0.2522], "charge": 0}, "method": {"name": "r²SCAN supercell, relaxed in a fixed cell", "program": "dft", "known_error": "In 25 pure metals the vacancy's energy was 0.3 eV from the measured one on average and up to 1.1 eV off; no alloy or metallic compound was checked, and of magnetic compounds only two oxides, whose O vacancies were 0.3 and 0.9 eV too high."}, "notes": ["It is in a supercell of 48 atoms that repeats every 10.7 Å.", "Its cell was run without spin, so no moment was looked for.", "In the compound the chemical potential of Ca is at most its element's, and wherever it is lower, the vacancy costs less by as much.", "An element's sites are numbered in the order in which the structure lists them.", "The values leave out spin–orbit coupling."], "structure": {"cell": {"a": 5.063, "b": 15.185, "c": 7.349}, "sites": [["Ca", "4k", 0, 0, 0.2509], ["Ca", "8n", 0, 0.3348, 0.2522], ["Au", "2b", 0.5, 0, 0], ["Au", "4i", 0, 0.1676, 0], ["Au", "4j", 0, 0.1666, 0.5], ["Ge", "2c", 0.5, 0, 0.5]], "relaxed_in": "r²SCAN", "starting_structure": "a calculated one from the Alexandria database"}, "values": {"formation_energy_with_its_atom_put_in_its_element_eV": 2.16, "the_same_with_no_atom_moved_eV": 2.56, "element_as": "fcc Ca (space group Fm-3m)", "change_of_net_moment_muB": null}, "ground_state": {"method": "r²SCAN", "program": "dft", "energy_above_hull_meV_per_atom": 44, "magnetic_order": "none"}, "notes_on_the_results": {"notes": ["Of the sites that DFT relaxed, the cheapest is Ca2.", "Relaxing moves the nearest atoms: 1 Ge by 0.20 Å outwards; 7 Au by 0.18 to 0.30 Å outwards; 6 Ca by 0.19 to 0.30 Å inwards.", "A learned potential (PET-OMat) gave DFT its first guesses, and found no other low minimum by pushing the atoms around this vacancy. From the undistorted crystal, DFT reached the same energy. Also relaxed: Ca1, 0.10 eV higher (its largest move is Ca's 0.33 Å and its shortest new contact is Au–Au at 3.17 Å).", "The remaining notes are on the crystal's structure and ground state.", "The crystal's relaxation began in space group P2/m with 12 atoms in the primitive cell, and ended within 0.03 Å of the higher symmetry of space group Cmmm."]}, "run_times": {"this_property": ["The learned potential PET-OMat, relaxations of a supercell with a vacancy (47 atoms, 2 defect positions): 36 s on 16 vCPUs (AMD EPYC).", "r²SCAN relaxation in a fixed cell, 2 runs (47 atoms, 18 k-points): 6 s (5 steps) and 6 s (6 steps) on one H100 GPU.", "r²SCAN relaxation in a fixed cell, 2 runs (47 atoms, 18 k-points): 2.0 min (4 steps) and 3.4 min (6 steps) on 4 vCPUs.", "r²SCAN relaxation in a fixed cell (48 atoms, 18 k-points, 5 steps): 42 s on 16 vCPUs (AMD EPYC).", "r²SCAN single point, 4 runs: from 19 s (12 atoms, 72 k-points) to 1.9 min (47 atoms, 18 k-points) on 4 vCPUs (Intel Xeon 6975P-C), summing to 4.7 min.", "r²SCAN single point, 2 runs (47 atoms, 120 k-points): 7 to 9 s each on one H100 GPU.", "Together these used 61 vCPU-minutes and 29 s of an H100.", "Its runs, timed or not, include those on the perfect crystal, but not any shared ones behind its element's energy."]}}